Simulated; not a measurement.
{"formula": "Rb2NaScBr6", "space_group": "Fm-3m", "property": "spin–orbit splittings at the band edges", "method": {"name": "r²SCAN with spin–orbit coupling", "program": "dft", "known_error": "In our tests on 11 semiconductors with no atom heavier than tellurium, r²SCAN's split-off energies were typically 5% under the measured ones (in Carrier and Wei, arXiv:cond-mat/0403409), while its gaps are usually too narrow, and its spin splittings have had only one test against measurement (Sakano et al., arXiv:1205.3005)."}, "notes": ["The bands, and so the gap, were made self-consistent with spin–orbit coupling, with no atom moved.", "The crystal has an inversion, which with time reversal keeps every level twofold, so no band's spins are split.", "The remaining notes are on the crystal's structure and ground state.", "The gap of a halide in r²SCAN+rVV10 is typically 25 to 35% too narrow, by our tests."], "structure": {"cell": {"a": 10.878}, "sites": [["Rb", "8c", 0.25, 0.25, 0.25], ["Na", "4a", 0, 0, 0], ["Sc", "4b", 0.5, 0.5, 0.5], ["Br", "24e", 0.2585, 0, 0]], "relaxed_in": "r²SCAN+rVV10", "starting_structure": "a calculated one from the Materials Project"}, "values": {"r²SCAN_gap_without_the_coupling_eV": 3.55, "r²SCAN_gap_with_the_coupling_eV": 3.44, "valence_top_at": "Γ", "conduction_bottom_at": "Γ", "valence_split_off_energy_eV": 0.26, "valence_spin_splitting_meV": 0, "valence_spin_splitting_coefficient_α_eV_Å": 0, "conduction_split_off_energy_eV": 0.028, "conduction_spin_splitting_meV": 0, "conduction_spin_splitting_coefficient_α_eV_Å": 0}, "ground_state": {"method": "r²SCAN+rVV10", "program": "dft", "energy_above_hull_meV_per_atom": 11, "magnetic_order": "none"}, "notes_on_the_results": {"notes": ["Without the coupling, the valence edge at Γ is a threefold level. With it, the edge there is fourfold, counting spins, and a twofold level lies 264 meV lower, which is the split-off energy.", "Without the coupling, the conduction edge at Γ is a threefold level. With it, the edge there is fourfold, counting spins, and a twofold level lies 28 meV higher, which is the split-off energy.", "The remaining notes are on the crystal's structure and ground state.", "The crystal lies 11 meV per atom above another structure of this formula, one from OQMD in space group P2_1/c."]}, "run_times": {"this_property": ["r²SCAN single point, 2 runs (10 atoms): 7 s (3×3×3 k-mesh) and 9 s (5×5×5 k-mesh) on 4 vCPUs.", "r²SCAN single point with band energies, 2 runs (10 atoms, 3×3×3 k-mesh): 6 s (bands at 8 k-points) and 8 s (bands at 21 k-points) on 4 vCPUs (AMD EPYC).", "r²SCAN+SOC single point with band energies (10 atoms, 3×3×3 k-mesh, with a search for the band edges over many further k-points): 4 s on 16 vCPUs (AMD EPYC).", "Together these used 3.1 vCPU-minutes."]}}